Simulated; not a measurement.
{"title": "Zn dissolved in NbAl₃", "series": ["Guests in NbAl₃, on the Al site", "Guests in NbAl₃, on the Nb site", "Zn in intermetallic compounds, on a host atom's site"], "method": "Plane-wave PAW DFT in our DFT code, in a neutral periodic cell of the ideal crystal, of fixed size, at 0 K, with no zero-point energy or spin–orbit coupling. The learned potential PET-OMat-S 1.0 proposed starting structures, and gives none of the values. r²SCAN relaxed them with quicker settings: a 2×2×2 k-mesh, a smearing of 0.2 eV, coarser grids, larger cores for a host's late metals, and plane waves that fade out around 390 eV. r²SCAN's energies are single points at those structures, on a 6×6×5 mesh (interpolated from a coarser one) with that cutoff at 390 eV and a search for lower electronic and magnetic states, and are extrapolated from a smearing of 0.1 eV to none. PBEsol, RPBE and optB86b-vdW gave single points on the coarse mesh, with spin only where r²SCAN has moments and with those structures stretched to each one's own lattice, and take r²SCAN's correction for the mesh.", "definitions": "A solution energy is that of putting one guest atom in the crystal, and is positive where that costs energy. The guest comes from hexagonal close-packed Zn. A removed host atom goes to a reservoir at either of two limits. Each is where the host meets that pure element (body-centred cubic Nb; face-centred cubic Al) or, if that comes first, where the other element's vacancies cost nothing. Each method has its own limits, which are named as in r²SCAN. These are outer bounds, which ignore antisites, the host's other compounds and any that the guest would form. A relaxation volume is by how much the defect would swell the crystal at a fixed shape (which the bulk modulus also assumes), from the cell's pressure. The strain energy is roughly what that swelling would take off the solution energy, and hasn't been taken off. A route's highest saddle includes the making of any vacancy, and so is its activation energy in equilibrium, along its easiest direction. Routes and sites that aren't listed aren't compared, and may be lower.", "known_errors": "These solution energies haven't been checked against measurements. In compounds, activation energies were on average 51% off the measured ones, and 9 of 10 were too high. That misses our mark for the values. In tests, a final mesh 1.6 times as dense moved 9 solution energies by 0.03 eV on average (0.9% of their size, and 0.06 eV at most). Cells of twice the size moved 15 solution energies by 0.05 eV on average (1.4% of their size, and 0.19 eV at most). VASP in our DFT code's place moved 9 solution energies by 0.01 eV on average (0.3% of their size, and 0.03 eV at most).", "host": {"name": "NbAl₃", "structure": "TiAl₃ type", "space_group": "I4/mmm (139)", "r²SCAN lattice constants, Å": [3.835, 3.835, 8.579], "r²SCAN bulk modulus, GPa": 136, "supercell": "108 sites, at least 11.5 Å from their images", "formation energy, eV per atom": {"r²SCAN": -0.48, "PBEsol": -0.42, "RPBE": -0.42, "optB86b-vdW": -0.42}, "r²SCAN mean Bader charges, e": {"Nb": -0.58, "Al": 0.19}, "r²SCAN chemical potentials, in eV from the pure elements'": {"Nb-rich": {"Nb": 0.0, "Al": -0.64}, "Al-rich": {"Nb": -1.93, "Al": 0.0}}}, "sites": {"on the Nb site": {"solution energy, eV": {"against pure Nb": {"r²SCAN": 3.25, "PBEsol": 2.88, "RPBE": 2.82, "optB86b-vdW": 2.87}, "Nb-rich": {"r²SCAN": 3.25, "PBEsol": 2.88, "RPBE": 2.82, "optB86b-vdW": 2.87}, "Al-rich": {"r²SCAN": 1.32, "PBEsol": 1.18, "RPBE": 1.14, "optB86b-vdW": 1.19}}, "agreement": "r²SCAN, PBEsol, RPBE and optB86b-vdW put its value against pure Nb from 2.82 to 3.25 eV, a spread of 13% of r²SCAN's value.", "in r²SCAN": {"guest's nearest atoms' distances, Å": {"Al": [2.71, 2.72, 2.72, 2.73, 2.89, 2.9, 2.9, 2.9, 2.91, 2.91, 2.91, 2.91]}, "guest's Bader charge, e": -0.49, "guest's Bader volume, Å³": 17.3, "guest's moment, μB": 0.0, "relaxation volume, Å³": 1.9, "those distances in the perfect crystal, Å": {"Al": [2.71, 2.71, 2.71, 2.71, 2.88, 2.88, 2.88, 2.88, 2.88, 2.88, 2.88, 2.88]}, "guest's distance from the site, Å": 0.02, "largest move of a host atom, Å": 0.05, "strain energy of the fixed cell, eV": 0.0, "atoms around the guest (x y z from it, Å)": "Al -1.92 -1.91 0.00; Al 1.93 -1.91 0.00; Al -1.91 1.94 0.00; Al 1.93 1.93 0.00; Al 0.01 -1.95 2.14; Al -1.95 0.01 2.14; Al 0.01 -1.95 -2.14; Al -1.95 0.01 -2.14; Al 1.97 0.01 2.14; Al 0.01 1.97 2.14; Al 1.97 0.01 -2.14; Al 0.01 1.97 -2.14"}}, "on the Al site": {"solution energy, eV": {"against pure Al": {"r²SCAN": 0.42, "PBEsol": 0.34, "RPBE": 0.36, "optB86b-vdW": 0.34}, "Nb-rich": {"r²SCAN": -0.22, "PBEsol": -0.22, "RPBE": -0.2, "optB86b-vdW": -0.22}, "Al-rich": {"r²SCAN": 0.42, "PBEsol": 0.34, "RPBE": 0.36, "optB86b-vdW": 0.34}}, "agreement": "r²SCAN, PBEsol, RPBE and optB86b-vdW put its value against pure Al from 0.34 to 0.42 eV, a spread of 19% of r²SCAN's value.", "in r²SCAN": {"guest's nearest atoms' distances, Å": {"Nb": [2.73, 2.73, 2.73, 2.73], "Al": [2.86, 2.86, 2.86, 2.86, 2.86, 2.86, 2.86, 2.86]}, "guest's Bader charge, e": -0.46, "guest's Bader volume, Å³": 15.5, "guest's moment, μB": 0.0, "relaxation volume, Å³": 0.0, "those distances in the perfect crystal, Å": {"Nb": [2.71, 2.71, 2.71, 2.71], "Al": [2.88, 2.88, 2.88, 2.88, 2.88, 2.88, 2.88, 2.88]}, "guest's distance from the site, Å": 0.0, "largest move of a host atom, Å": 0.02, "strain energy of the fixed cell, eV": 0.0, "atoms around the guest (x y z from it, Å)": "Nb 1.93 -1.93 0.00; Nb -1.93 1.93 0.00; Nb -1.93 -1.93 0.00; Nb 1.93 1.93 0.00; Al 0.00 1.91 2.13; Al 1.91 0.00 2.13; Al -1.91 0.00 2.13; Al 0.00 -1.91 2.13; Al 0.00 1.91 -2.13; Al 1.91 0.00 -2.13; Al 0.00 -1.91 -2.13; Al -1.91 0.00 -2.13", "each Wyckoff site's energy over the lowest, with the quicker settings, eV": [["2b", 0.0], ["4d", 0.05]]}}}, "compared": {"Nb-rich": {"lowest of these sites": {"r²SCAN": "Al site", "PBEsol": "Al site", "RPBE": "Al site", "optB86b-vdW": "Al site"}, "each route's highest saddle over the guest on its lowest site, eV": {"by Al vacancies": {"r²SCAN": 3.08, "PBEsol": 2.88, "RPBE": 2.6, "optB86b-vdW": 2.72}}}, "Al-rich": {"lowest of these sites": {"r²SCAN": "Al site", "PBEsol": "Al site", "RPBE": "Al site", "optB86b-vdW": "Al site"}, "each route's highest saddle over the guest on its lowest site, eV": {"by Al vacancies": {"r²SCAN": 3.72, "PBEsol": 3.44, "RPBE": 3.16, "optB86b-vdW": 3.28}}}}, "run_times": ["r²SCAN relaxation of the perfect supercell, in our DFT code (108 atoms): 38 s on 16 vCPUs (AMD EPYC).", "r²SCAN single points at the full cutoff, on the fine mesh with a search for lower electronic states, and on the coarse mesh, in our DFT code, 3 runs (108 atoms): 24 to 51 s each on one H100.", "single points in PBEsol, RPBE, optB86b-vdW, in our DFT code, 3 runs (108 atoms): 9 to 12 s each on one H100.", "relaxations of a reference crystal or molecule in each functional, in our DFT code, 8 runs (1 to 4 atoms): 5 to 50 s each on 8 vCPUs (AMD EPYC, Intel Xeon).", "a search for single sites' forms with the learned potential PET-OMat-S 1.0, which only proposes structures, 2 runs (108 atoms): 54 to 121 s each on 4 vCPUs (AMD EPYC).", "r²SCAN relaxations of one site, in our DFT code, 2 runs (108 atoms): 52 to 94 s each on 8 vCPUs (AMD EPYC 9755)."]}